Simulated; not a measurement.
{"formula": "La2InBi4", "space_group": "P-4m2", "property": "optical response and colour of a metal", "method": {"name": "r²SCAN+rVV10", "program": "dft", "known_error": "In our tests on 21 metals, its reflectance near 633 nm missed the measured one by 4 percentage points in the median, but by 19 to 28 in copper, TiN and AuAl₂, and in an earlier test by 38 in VN."}, "notes": ["The spectrum is that of independent particles, without local fields or spin–orbit coupling. The free electrons' damping isn't calculated, but taken as 0.1 eV. The transitions between bands are smeared by 0.1 eV, and their lifetimes, which would smooth peaks and dips, are left out.", "A reflectance is a flat surface's at normal incidence, and the colour is that of its mirror reflection in daylight. They and ε are means over polarisations. The film is free-standing and has that mean ε, and the sunlight is AM1.5G. The sphere is far smaller than the wavelength, and a value for a range is a mean over photon energy.", "r²SCAN+rVV10 misplaces the f levels of La, so the transitions from or to them are unreliable.", "The lowest plasmon is taken as the first energy at which ε₁ rises through zero with an ε₂ under 2, or under 5 if that zero is sharp. The strongest peak of energy loss can lie far higher. Over 8 eV ε₁ often grazes zero, so the plasmon can be many eV wide, and another zero could have counted. Its energy hasn't been tested against measurement."], "values": {"unscreened_plasma_energy_of_free_electrons_eV": 4.11, "least_unscreened_plasma_energy_over_polarisations_eV": 1.28, "polarisation_of_plasmon_and_onset": "across c", "lowest_plasmon_eV": 12.51, "interband_onset_eV": null, "reflectance_percent": {"450 nm": 51, "550 nm": 52, "633 nm": 50, "650 nm": 50}, "permittivity_at_633_nm": {"ε1": 7.6, "ε2": 20}, "interband_ε2": {"0.5 eV": 31, "0.75 eV": 16, "1 eV": 15, "1.25 eV": 16, "1.5 eV": 16, "2 eV": 20, "3 eV": 17, "5 eV": 7.3}, "colour_CIELAB": {"L*": 77, "a*": -1, "b*": 0, "C*": 1}, "sunlight_absorbed_by_an_opaque_piece_percent": 46, "daylight_through_a_10_nm_film_percent": 21, "width_of_hyperbolic_range_eV": 0.56, "absorption_of_a_small_sphere_in_water_um2_per_um3": {"400 to 700 nm": 13, "700 to 1350 nm": 6.2}, "mean_interband_ε2_from_800_to_2500_nm": 17}, "structure": {"cell": {"a": 4.602, "c": 10.811}, "sites": [["La", "2g", 0, 0.5, 0.2653], ["In", "1a", 0, 0, 0], ["Bi", "1c", 0.5, 0.5, 0.5], ["Bi", "1d", 0, 0, 0.5], ["Bi", "2g", 0, 0.5, 0.8256]], "relaxed_in": "r²SCAN+rVV10", "starting_structure": "a calculated one, made by putting other elements into a structure from the Materials Project or the Crystallography Open Database and relaxing it with the learned potential PET-OMat"}, "ground_state": {"method": "r²SCAN+rVV10", "program": "dft", "energy_above_hull_meV_per_atom": 14, "magnetic_order": "none"}, "notes_on_the_results": {"notes": ["The free electrons' plasma energy is 4.11 eV (5.0 across c and 1.3 along c). The plasmon is given for light polarised across c, where the crystal conducts best. That polarisation's ε₁ first rises through zero at 1.33 eV, but with an ε₂ of 17 that is too damped to count as a plasmon. The lowest zero that is sharp, or has little loss, is the plasmon at 12.51 eV.", "Up to 8 eV, the mean ε₂ of the transitions between bands has a local peak of 22 at 2.2 eV. For light polarised across c, the ε₂ of the transitions between bands is already over 1 at 0.3 eV, the lowest energy that is looked at, so no onset is given. A clear window, in which it stays under 1 just above the plasmon, is looked for only where the plasmon lies under 5 eV.", "The absorption of a small sphere of it in water has no strong, clear peak between 0.5 and 5 eV, but rises to 72 μm² per μm³ by 5 eV. The sphere's plasmon needs ε₁ near −3.5 and a small ε₂.", "From 0.34 eV to 0.90 eV the crystal is hyperbolic: ε₁ is negative for one polarisation and positive for another, and in both larger in size than ε₂. The loss matters least at 0.68 eV, where ε is −46 + 30i across c and 23 + 14i along c. Its lower end is set by the positive ε₁, and just beyond it ε is 19 + 19i along c. Its upper end is set by the negative ε₁, and just beyond it ε is −17 + 18i across c.", "The remaining notes are on the crystal's structure and ground state.", "Spin–orbit coupling takes the ground state's density of states at the Fermi level from 0.26 to 0.35 per eV per atom."]}, "run_times": {"this_property": ["r²SCAN+rVV10 single point with independent-particle optics (7 atoms, 256 k-points, 128-point k-mesh for the optics, 135 bands, k·p interpolation between the k-points): 2.1 min on 4 vCPUs (AMD EPYC)."]}}